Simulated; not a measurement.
{"title": "As₄(g) → As₄*, on GaSb(110)", "sort": "adsorption of a growth species", "process": "epitaxy on GaSb from the vapour, or its doping, pretreatment or contamination", "equation": "As₄(g) → As₄*", "surface": "GaSb(110): unreconstructed, and the face of cleavage rather than the usual one of growth. It is clean. In the equation, * marks a group on the surface.", "molecules": ["tetraarsenic"], "series": [{"series": "adsorption of a growth species, as the reaction changes (crystal: GaSb; face: (110); cover: none)", "what_changes": "the reaction", "here": "As₄(g) → As₄*"}, {"series": "adsorption of a growth species, as the crystal changes (reaction: As₄(g) → As₄*; face: (110); cover: none)", "what_changes": "the crystal", "here": "GaSb"}], "method": {"slab": "The slab has 5 atomic layers, and was built at the bulk's r²SCAN+rVV10 lattice constants. Its lowest layer is held, as is the underside's ending of H. The top's reconstruction and cover were chosen, and weren't tested against others. For this record DFT relaxed all but the 24 held atoms of the slab's 72 (Ga₃₀Sb₃₀H₁₂), in a periodic cell of 12.95 by 12.21 Å at 90° (1.58 nm²) that is 27.5 Å high.", "dft": "Plane-wave PAW DFT in our DFT code, with a cutoff of 510 eV (around which the plane waves fade out), a 2×2 mesh of k-points shifted from Γ by 0.5 and 0.5 of a step, Gaussian smearing of 0.02 eV and a dipole correction. Each gas is one molecule in a box, at the same cutoff. Structures were converged on r²SCAN+rVV10's own forces, to 0.03 eV/Å unless a doubt says otherwise, by our optimiser, in which a learned potential only chooses the next point. Each energy is then a single point with a search for lower electronic states, magnetic ones included. The values in HSE06-D3(BJ), rev-vdW-DF2, RPBE and ωB97M-V are such single points on r²SCAN+rVV10's structures, and not those methods' own minima or saddles. RPBE has no dispersion term, so can put a state that dispersion binds, as it does a large adsorbed molecule, far too high.", "search": "Where a state's sites or forms were searched, that was done with the potential PET-MAD (PET-MAD-S 1.6, learned from r²SCAN without spin), with D3(BJ) added. DFT relaxed the lowest few, and its lowest is given, passing over any that were seen to have split or swapped atoms. A lower form may exist."}, "known_errors": ["This sort of step hasn't been checked against measurements. Where 17 of our saddles' energies from the gas were set against experiments, mostly for small molecules on silicon and metals, r²SCAN+rVV10 was off by 0.38 eV on average (70% of their mean size), and too low in 16. On the same structures the error was 0.30 eV (55%) in rev-vdW-DF2, 0.28 eV (51%) in RPBE.", "On our structures, mostly of non-metals, VASP's single points repeated 133 of r²SCAN+rVV10's barriers to 0.008 eV on average (1% of their mean size), and 159 reaction energies to 0.012 eV (1%). A finer k-mesh moved such values by under 0.01 eV on average (under 1%), and by 0.17 eV at most.", "Energies are electronic ones, extrapolated to no smearing, with no zero-point, thermal or entropy terms and no spin–orbit coupling. They hold for this slab and coverage, and the slab's size wasn't varied for this case."], "values": [{"quantity": "adsorption energy", "definition": "The energy with the molecule in the lowest place that was found, less that of the surface and the molecule apart, so it's negative where it binds. No path from the gas was calculated.", "eV": {"r²SCAN+rVV10": -0.76, "HSE06-D3(BJ)": -1.24, "rev-vdW-DF2": -0.71, "RPBE": 0.18, "ωB97M-V": -0.68}, "agreement": "The slab's 4 methods with dispersion agree on the sign, and span 0.56 eV, or 74% of r²SCAN+rVV10's value. RPBE, without dispersion, has the opposite sign to r²SCAN+rVV10."}], "states": {"about": "All of these are r²SCAN+rVV10's, unless a key names another method. An atom's number is its place in the cell, and a bonded neighbour is any atom within about 1.3 times the sum of the covalent radii, which at a saddle can be a mere contact. Bader's charges are left out where their basins were doubtful, and on a slab with covalent bonds between like atoms, where their signs can mislead. Löwdin's are on another scale, and are too positive by the electrons that their orbitals miss, as their mean shows. A slab's gap and edges are those of the whole thin slab at its k-points, surface states and underside included, so they aren't the material's own. Those points omit Γ, so they can overstate even the slab's gap, and serve only to compare states. Where a molecule has no bound empty level, its LUMO is a state of its box. The dipole is the whole cell's, and is positive where its positive end is on top.", "each": [{"state": "the surface", "formula": "Ga₃₀Sb₃₀H₁₂", "forms_relaxed_by_dft": 1, "loewdin_charges_e": {"mean of all atoms": 0.03}, "gap_eV": {"r²SCAN+rVV10": 1.35, "HSE06-D3(BJ)": 1.69}, "band_edges_from_the_vacuum_eV": {"r²SCAN+rVV10": {"highest_filled": -5.06, "lowest_empty": -3.72}, "HSE06-D3(BJ)": {"highest_filled": -5.2, "lowest_empty": -3.51}}, "dipole_e_Å": 0.03}, {"state": "As₄ in the gas", "formula": "As₄", "bonded_neighbours_Å": {"As1": "As2 2.42, As4 2.42, As3 2.42", "As2": "As1 2.42, As3 2.42, As4 2.42"}, "loewdin_charges_e": {"As1": 0.07, "As2": 0.07, "mean of all atoms": 0.07}, "homo_lumo_gap_eV": {"r²SCAN+rVV10": 4.6, "HSE06-D3(BJ)": 5.15}}, {"state": "As₄ on the surface", "formula": "Ga₃₀Sb₃₀As₄H₁₂", "forms_relaxed_by_dft": 5, "bonded_neighbours_Å": {"As73": "As74 2.41, As76 2.43, As75 2.59, Ga7 2.86, Sb12 3.17", "As74": "As73 2.41, As75 2.43, As76 2.46"}, "loewdin_charges_e": {"As73": 0.16, "As74": 0.11, "mean of all atoms": 0.03}, "gap_eV": {"r²SCAN+rVV10": 1.32, "HSE06-D3(BJ)": 1.67}, "band_edges_from_the_vacuum_eV": {"r²SCAN+rVV10": {"highest_filled": -4.77, "lowest_empty": -3.45}, "HSE06-D3(BJ)": {"highest_filled": -4.9, "lowest_empty": -3.23}}, "dipole_e_Å": 0.25, "positions_Å": "Ga7 0.00 5.69 15.86; Sb12 -2.21 10.53 16.20; As73 -1.08 7.83 17.42; As74 0.38 8.60 19.18; As75 0.48 6.21 18.71; As76 -1.53 7.13 19.71"}]}, "run_times": ["relaxations with the learned potential PET-MAD and D3(BJ) (76 atoms): 73 s on 8 vCPUs (Intel Xeon).", "r²SCAN+rVV10 relaxation in our DFT code, with the learned potential PET-MAD choosing the steps, 6 runs (72 to 76 atoms): 100 to 347 s each on 16 vCPUs (AMD EPYC, Intel Xeon).", "r²SCAN+rVV10 single point in our DFT code, with a search for lower electronic states, 6 runs (72 to 76 atoms): 115 to 301 s each on 16 vCPUs (AMD EPYC, AMD EPYC 9755, Intel Xeon).", "rev-vdW-DF2 single point in our DFT code, with a search for lower electronic states, 2 runs (72 to 76 atoms): 112 to 154 s each on 16 vCPUs (Intel Xeon, Intel Xeon 6975P-C).", "RPBE single point in our DFT code, with a search for lower electronic states, 2 runs (72 to 76 atoms): 112 to 138 s each on 16 vCPUs (AMD EPYC, Intel Xeon).", "HSE06-D3(BJ) single point in our DFT code, with a search for lower electronic states, 2 runs (72 to 76 atoms): 995 to 1,717 s each on 16 vCPUs (Intel Xeon).", "ωB97M-V single point in our DFT code, with a search for lower electronic states, 2 runs (72 to 76 atoms): 75 to 82 s each on one H100.", "r²SCAN+rVV10 relaxation of a molecule in our DFT code, with the learned potential PET-MAD choosing the steps (4 atoms): 13 s on 8 vCPUs (AMD EPYC).", "r²SCAN+rVV10 single point of a molecule in our DFT code, with a search for lower electronic states (4 atoms): 14 s on 8 vCPUs (AMD EPYC).", "rev-vdW-DF2 single point of a molecule in our DFT code, with a search for lower electronic states (4 atoms): 10 s on 8 vCPUs (AMD EPYC).", "RPBE single point of a molecule in our DFT code, with a search for lower electronic states (4 atoms): 6 s on 8 vCPUs (AMD EPYC).", "HSE06-D3(BJ) single point of a molecule in our DFT code, with a search for lower electronic states (4 atoms): 14 s on 8 vCPUs (AMD EPYC).", "ωB97M-V single point of a molecule in our DFT code, with a search for lower electronic states (4 atoms): 32 s on 8 vCPUs (AMD EPYC).", "a run of our DFT code that needed more memory (76 atoms): 3,806 s on 16 vCPUs (Intel Xeon)."]}